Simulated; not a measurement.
{"formula": "MnNi4Pt", "space_group": "Cmmm", "property": "electric field gradients and quadrupole couplings", "method": {"name": "r²SCAN", "program": "our DFT code", "known_error": "These runs use our DFT code's usual PAW data, as the ground state did."}, "notes": ["The gradients are for atoms at rest. Vzz is the tensor's principal value of largest size. A coupling is the size of eQVzz/h, for the isotope's tabulated quadrupole moment Q (Stone, IAEA, INDC(NDS)-0833, 2021). A site's number counts its element's sites in the structure's order.", "Spin–orbit coupling is left out, which can move the gradients at and beside Pt. In our tests it moved some heavy elements' by next to nothing, and Bi's in Bi₂Se₃ by over half.", "We haven't compared a gradient at Pt with measurement, so the known error doesn't cover it.", "The gradients are those of the magnetic state, whose order, uneven filling of the orbitals or slight distortion can give a site a gradient or an asymmetry that the structure's symmetry forbids. Where it makes a site's atoms differ, the largest is given. An NQR line leaves out the hyperfine field of that order, which would split it.", "The remaining notes are on the crystal's structure and ground state.", "r²SCAN can give a metal moments that are too large, or that the real one lacks, and can choose the wrong order."], "caution": "Some of these results are doubtful; see the notes after them.", "structure": {"cell": {"a": 3.64, "b": 10.742, "c": 3.654}, "sites": [["Mn", "2a", 0, 0, 0], ["Ni", "4i", 0, 0.3275, 0], ["Ni", "4j", 0, 0.1745, 0.5], ["Pt", "2c", 0.5, 0, 0.5]], "relaxed_in": "r²SCAN", "starting_structure": "a calculated one from the Alexandria database"}, "values": {"sites": {"Mn": {"Vzz_1e21_V_per_m2": 1.79, "asymmetry": 0.29, "isotope": "55Mn", "quadrupole_coupling_size_MHz": 14.3, "highest_NQR_line_MHz": 4.22}, "Ni1": {"Vzz_1e21_V_per_m2": 2.4, "asymmetry": 0.48, "isotope": "61Ni", "quadrupole_coupling_size_MHz": 9.42, "highest_NQR_line_MHz": 4.89}, "Ni2": {"Vzz_1e21_V_per_m2": 2.01, "asymmetry": 0.64, "isotope": "61Ni", "quadrupole_coupling_size_MHz": 7.89, "highest_NQR_line_MHz": 4.2}, "Pt": {"Vzz_1e21_V_per_m2": -2.6, "asymmetry": 0.8, "Vzz_axis": "along b"}}}, "ground_state": {"method": "r²SCAN", "program": "our DFT code", "energy_above_hull_meV_per_atom": 39, "magnetic_order": "ferromagnetic"}, "notes_on_the_results": {"notes": ["At Pt, a coarser mesh of k-points changes the gradient by 5%.", "By Löwdin's projections in our DFT code, Pt's d orbitals hold 9.09 electrons, and dxy + dx²−y² − (dxz + dyz)/2 − dz² is +0.03, with z along the axis of Vzz. These counts move charge from anions to cations, so they compare only between sites with like neighbours, and to about 0.03 electron. A positive imbalance makes Vzz more positive, but uneven p orbitals, which aren't counted, often outweigh it.", "The gradient at Pt is what is left of large parts that cancel.", "The gradient at Ni1 and Ni2 is less sure than the known error says. In our repeats of gradients over 0.3 × 10²¹ V/m² that passed our other checks, our DFT code's and VASP's sizes differed by over a quarter at 17 of 48 sites of Ni, against 4% of the sites of most other elements.", "At Mn, Ni1 and Ni2, a coarser mesh of k-points may change the gradient by up to a quarter, or by 0.04 × 10²¹ V/m² where it is small.", "Where the asymmetry is near 1, Vzz's sign and axis say little."]}, "run_times": {"this_property": ["Our DFT code, r²SCAN single point with electric field gradients (6 atoms, 5,616 k-points, spin-polarised): 96 s on 16 vCPUs (Intel Xeon).", "Our DFT code, r²SCAN single point with electric field gradients on a coarser k-mesh as a check (6 atoms, 2,700 k-points, spin-polarised): 2.4 min on 4 vCPUs (Intel Xeon).", "Our DFT code, r²SCAN single point (6 atoms, 1,200 k-points, spin-polarised): 1.8 min on 4 vCPUs (AMD EPYC).", "Together these used 42 vCPU-minutes."]}}